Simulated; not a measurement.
{"formula": "V4W5Cr", "space_group": "P4/mmm", "property": "relaxed structure and formation energy", "method": {"name": "r²SCAN", "program": "dft", "known_error": "On alloys and other crystals with few anions or none in our tests, it missed measured formation enthalpies by 0.05 eV per atom and volumes by 1.5% on average. Its competing phases and elements may have used any of our builds. Put on one zero, their energies agreed within 0.13 meV per atom in nine of ten, but about one magnetic run in fifty ended in another state."}, "notes": ["A learned potential took the relaxation's first steps, and DFT finished it. No distortion of lower symmetry was looked for, except any that an order of spins or orbitals brings, so the crystal may be unstable against one.", "The values with spin–orbit coupling rest on a further run, with no atom moved. All the others leave it out.", "The hull is built from a list of measured and predicted phases of these elements, in the same method. Most of those were relaxed by a learned potential and then loosely by DFT, which in a few left the potential's cell as it was.", "In our tests the cohesive energies of 22 transition metals missed by 0.4 eV per atom on average, and a compound carries its elements' errors in proportion.", "The states at the Fermi level are averaged over about 0.1 eV.", "A label such as V1 counts that element's sites, in the structure's order.", "The formation energy is relative to bcc V, bcc W and antiferromagnetic bcc Cr.", "Our list of phases has no other structure of this formula, so none was compared.", "r²SCAN puts the magnetic metals Cr, Fe and Co too low in energy beside many of their compounds, so one that has been made can seem unstable, most of all where that element is among its competing phases. In our tests, the formation energies of CoSb, Co₂P, Zr₂Co, HfCo₂, FeGe, FeSi and Cr₃Si lay about 0.1 to 0.2 eV per atom above measured ones, but those of Pt's alloys with Cr or Fe (CrPt₃, FePt, FePt₃ and Fe₃Pt) lay about as far below."], "structure": {"cell": {"a": 3.052, "c": 15.302}, "sites": [["V", "2g", 0, 0, 0.1006], ["V", "2g", 0, 0, 0.3013], ["W", "1c", 0.5, 0.5, 0], ["W", "2h", 0.5, 0.5, 0.2018], ["W", "2h", 0.5, 0.5, 0.403], ["Cr", "1b", 0, 0, 0.5]], "relaxed_in": "r²SCAN", "before_relaxation": {"source": "a calculated one from the Alexandria database", "space_group": "P4/mmm", "cell": {"a": 3.071, "c": 15.376}, "sites": [["V", "2g", 0, 0, 0.1006], ["V", "2g", 0, 0, 0.3014], ["W", "1c", 0.5, 0.5, 0], ["W", "2h", 0.5, 0.5, 0.2017], ["W", "2h", 0.5, 0.5, 0.4027], ["Cr", "1b", 0, 0, 0.5]]}}, "values": {"formation_energy_eV_per_atom": -0.046, "energy_above_hull_meV_per_atom": 35, "cohesive_energy_eV_per_atom": 6.25, "band_gap_eV": 0.0, "states_at_fermi_level_per_eV_per_atom": 0.58, "unenhanced_sommerfeld_coefficient_mJ_per_K2_per_mol_of_atoms": 1.37, "density_g_per_cm3": 13.69, "volume_Å3_per_atom": 14.25, "magnetic_order": "none", "formation_energy_with_spin_orbit_eV_per_atom": -0.037, "band_gap_with_spin_orbit_eV": 0.0, "states_at_fermi_level_with_spin_orbit_per_eV_per_atom": 0.57, "dimensions_of_bonding": 3, "is_polar": false, "nearest_neighbours_Å": {"W–Cr": 2.62, "V–W": 2.64}, "neighbours": {"V1": "8 W (4 at 2.65 and 4 at 2.66 Å) and 6 V (4 at 3.05, 1 at 3.07 and 1 at 3.08 Å)", "V2": "8 W (4 at 2.64 and 4 at 2.66 Å), 1 Cr at 3.04 Å and 5 V (4 at 3.05 and 1 at 3.07 Å)", "W1": "8 V at 2.65 Å and 6 W (4 at 3.05 and 2 at 3.09 Å)", "W2": "8 V (4 at 2.64 and 4 at 2.66 Å) and 6 W (4 at 3.05, 1 at 3.08 and 1 at 3.09 Å)", "W3": "4 Cr at 2.62 Å, 4 V at 2.66 Å and 6 W (1 at 2.97, 4 at 3.05 and 1 at 3.08 Å)", "Cr": "8 W at 2.62 Å, 2 V at 3.04 Å and 4 Cr at 3.05 Å"}, "lowest_mixture_of_other_formulas": [{"formula": "V4W5", "space_group": "C2/m", "share_of_atoms": 0.9, "formation_energy_eV_per_atom": -0.09, "structure_is_from": "OQMD"}, {"formula": "Cr", "share_of_atoms": 0.1}], "energy_above_that_mixture_meV_per_atom": 35}, "notes_on_the_results": {"notes": ["No lower state came from starting with parallel or opposed spins."]}, "run_times": {"relaxation_and_ground_state": ["The learned potential PET-OMat, first guess at the structure, which DFT may not use (10 atoms): 7 s on 4 vCPUs (AMD EPYC).", "r²SCAN single point, 13 runs (10 atoms): from 11 s (256 k-points, light settings) to 32 s (256 k-points, spin-polarised, light settings) on 4 vCPUs, summing to 4.8 min.", "r²SCAN single point, 11 runs (spin-polarised, light settings): from 11 s (20 atoms, 128 k-points) to 61 s (40 atoms, 64 k-points) on 16 vCPUs (AMD EPYC), summing to 3.9 min.", "r²SCAN relaxation (10 atoms, 288 k-points, 4 steps): 12 s on 16 vCPUs (AMD EPYC).", "r²SCAN single point with band energies (10 atoms, 324 k-points, bands at 162 k-points): 11 s on 16 vCPUs (AMD EPYC).", "r²SCAN single point with density of states (10 atoms, 162 k-points, 1,296-point k-mesh for the density of states): 23 s on 4 vCPUs (AMD EPYC).", "r²SCAN+SOC single point with density of states (10 atoms, 162 k-points, 1,296-point k-mesh for the density of states): 25 s on 16 vCPUs (AMD EPYC).", "Together these used 97 vCPU-minutes."]}}